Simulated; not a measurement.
{"formula": "Na2B8O13", "space_group": "P2_1/c", "property": "relaxed structure and ground state", "method": {"name": "RPBE", "program": "dft", "in_general": "The crystal is relaxed with density functional theory in a plane-wave PAW code, using RPBE, a GGA functional, with spin. DFT starts from a learned potential's guess (PET-MAD or PET-OMat) where that lies near the starting structure, and from the starting structure too where the guess goes far. A few collinear magnetic orders are tried wherever a moment survives, and the relaxation keeps the starting symmetry unless such an order lowers it. All this is at 0 K, for perfectly ordered crystals, without zero-point energy, spin–orbit coupling, a Hubbard U or long-range dispersion forces."}, "structure": {"cell": {"a": 8.837, "b": 18.352, "c": 6.771, "beta": 93.03}, "sites": [["Na", "4e", 0.0686, 0.1417, 0.4425], ["Na", "4e", 0.3946, 0.6014, 0.4622], ["B", "4e", -0.0098, 0.6756, 0.5046], ["B", "4e", 0.2033, 0.0801, 0.9592], ["B", "4e", 0.2103, 0.0111, 0.6128], ["B", "4e", 0.2674, 0.211, 0.9415], ["B", "4e", 0.2535, 0.5075, 0.7605], ["B", "4e", 0.2322, 0.7439, 0.9858], ["B", "4e", 0.3017, 0.6103, 0.9994], ["B", "4e", 0.5058, 0.2086, 0.4581], ["O", "4e", 0.0586, 0.1071, 0.0398], ["O", "4e", 0.1102, 0.228, 0.9261], ["O", "4e", 0.1723, 0.0629, 0.7461], ["O", "4e", 0.1382, 0.6954, 0.471], ["O", "4e", 0.1941, 0.0342, 0.412], ["O", "4e", 0.1863, 0.6732, 0.9882], ["O", "4e", 0.2561, 0.5589, 0.1544], ["O", "4e", 0.2674, 0.0181, 0.0717], ["O", "4e", 0.3192, 0.1421, 0.9666], ["O", "4e", 0.3538, 0.2263, 0.4297], ["O", "4e", 0.3067, 0.5767, 0.802], ["O", "4e", 0.3868, 0.7368, 0.4948], ["O", "4e", 0.4533, 0.6381, 0.0631]], "relaxed_in": "RPBE", "starting_structure": "a measured one from the Crystallography Open Database", "before_relaxation": {"space_group": "P2_1/c", "cell": {"a": 8.429, "b": 17.796, "c": 6.542, "beta": 96.49}, "sites": [["Na", "4e", 0.0367, 0.1374, 0.4181], ["Na", "4e", 0.4234, 0.5994, 0.459], ["B", "4e", 0.0231, 0.6733, 0.5148], ["B", "4e", 0.1859, 0.0818, 0.9384], ["B", "4e", 0.199, 0.0115, 0.5938], ["B", "4e", 0.2327, 0.216, 0.9183], ["B", "4e", 0.2561, 0.5058, 0.7429], ["B", "4e", 0.2626, 0.7448, 0.9731], ["B", "4e", 0.3181, 0.6079, 0.9918], ["B", "4e", 0.4724, 0.2023, 0.4463], ["O", "4e", 0.0363, 0.1046, 0.0232], ["O", "4e", 0.0693, 0.2287, 0.9068], ["O", "4e", 0.1474, 0.0622, 0.7236], ["O", "4e", 0.171, 0.691, 0.4608], ["O", "4e", 0.1824, 0.0334, 0.3888], ["O", "4e", 0.2062, 0.6745, 0.969], ["O", "4e", 0.2563, 0.5578, 0.1435], ["O", "4e", 0.2702, 0.0218, 0.0526], ["O", "4e", 0.2964, 0.148, 0.9417], ["O", "4e", 0.3143, 0.2179, 0.403], ["O", "4e", 0.3257, 0.573, 0.7921], ["O", "4e", 0.4237, 0.7405, 0.4891], ["O", "4e", 0.4761, 0.6324, 0.0766]]}}, "values": {"volume_Å3_per_atom": 11.92, "density_g_per_cm3": 2.06, "formation_energy_eV_per_atom": -2.291, "band_gap_eV": 5.5, "least_direct_gap_eV": 5.5, "magnetic_order": "none"}, "measured": ["The calculation began from the structure of COD 8103738 (Zeitschrift fuer Kristallographie (149,1979-) 217 444 2002)."], "notes_on_the_results": {"notes": ["Relaxed Na₂B₈O₁₃: space group P2_1/c, 92 atoms in the primitive cell, 11.92 Å³ per atom, 2.06 g/cm³", "Neighbours: Na1 has 6 O at 2.28 to 2.97 Å [1 more O at 3.28 Å]. Na2 has 7 O at 2.49 to 2.86 Å [1 more O at 3.37 Å]. B1, B3, B4, B5, B6 and B8 have 3 O at 1.35 to 1.42 Å. B2 and B7 have 4 O at 1.47 to 1.54 Å. O1, O3, O4, O8 and O13 have 2 B at 1.35 to 1.50 Å (120 to 140° apart) and 1 Na at 2.59 to 2.86 Å. O2, O5, O7, O11 and O12 have 2 B at 1.37 to 1.48 Å (117 to 123° apart) and 1 Na at 2.28 to 2.51 Å. O6 and O9 have 2 B (1 at 1.35 to 1.36 and 1 at 1.53 to 1.54 Å) (118 to 121° apart) and 1 Na at 2.40 to 2.66 Å. O10 has 2 B at 1.39 Å (136° apart) and 1 Na at 2.97 Å. The shortest Na–B distance is 2.91 Å.", "DFT ends in this structure from a learned potential's guess, which lay near the starting structure.", "Formation energy: −2.291 eV per atom, from bcc Na (space group Im-3m), α-rhombohedral B (space group R-3m) and O₂ molecules.", "Magnetism: no moments survive from a start with parallel spins.", "Band gap (RPBE): 5.50 eV, direct, at Γ."]}, "run_times": {"this_calculation": ["The learned potential PET-MAD, first guess at the structure, which DFT may not use (92 atoms): 47 s on 4 vCPUs (AMD EPYC).", "RPBE single point, 2 runs (92 atoms): 22 s (12 k-points, spin-polarised) and 34 s (36 k-points) on 16 vCPUs (Intel Xeon).", "RPBE relaxation, 2 runs (92 atoms, 12 k-points): 25 s (2 steps) and 33 s (10 steps) on 16 vCPUs (Intel Xeon).", "RPBE single point with band energies, 2 runs (92 atoms, 12 k-points): 18 s (bands at 5 k-points) and 53 s (bands at 34 k-points) on 16 vCPUs (Intel Xeon).", "Together these used 52 vCPU-minutes."]}}